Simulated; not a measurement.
{"formula": "RbSm2CuS4", "space_group": "Cmcm", "property": "orbital make-up of the electronic states", "method": {"name": "r²SCAN, with Löwdin's projections of the states", "program": "our DFT code", "known_error": "In our tests on 61 crystals, our DFT code and VASP agreed within 0.05 eV on a centre and 1 point on a share nine times in ten, but another choice of orbitals often changes a share by 10 to 60% of itself, and typically moves a centre by 0.1 eV, or by 0.3 for an early metal's d and 0.7 for a metal's p."}, "notes": ["Our DFT code projects the states on free atoms' orbitals, made orthogonal by Löwdin's method, and our own script averages over energy, so counts and shares are approximate.", "A shell's centre is the mean energy of the middle 80% of its filled states, over all its element's atoms, and its marks are the means around their 10% and 90% points. Its count includes its share of the bonds, so a formally empty shell has one too.", "Energies are from the valence-band top, and states are counted down to −12 eV, or −17 for Rb 4p, Sm 5d and S 3p. A shell may have gaps between its marks, so its centre is a mean and needn't be a level. Weight in a distant band can pull a mark far out, and the centre too.", "The shares of the highest filled and the lowest empty state are means over any states that are degenerate with them. Those within 0.3 eV can differ, since a flatter band nearby can outweigh that state.", "The rest of the states lies in shells that aren't named, such as most elements' outer s, or in no orbital, as between the atoms. Most metals' empty p shells aren't projected on, so their neighbours' counts and shares take in part of that weight.", "The d shell of Sm is wide enough to take in part of the neighbours' states, so its weight in the filled states can be too high.", "These states are calculated without spin–orbit coupling, which would split Rb 4p.", "The remaining notes are on the crystal's structure and ground state.", "Sm is calculated as trivalent, with its 4f electrons held in the core, so their moment and levels are left out. Its PAW file is pslibrary's, regenerated with an added f projector that was set by agreement with VASP.", "Sm's empty 4f level may really lie below the conduction band, and narrow the gap.", "r²SCAN puts Cu's and Ag's filled d levels too high, so such a compound's gap is typically 0.6 to 1.1 eV too narrow, and can close."], "structure": {"cell": {"a": 4.04, "b": 13.947, "c": 13.92}, "sites": [["Rb", "4c", 0, 0.1059, 0.25], ["Sm", "8f", 0, 0.3654, 0.0615], ["Cu", "4c", 0, 0.8346, 0.25], ["S", "4a", 0, 0, 0], ["S", "4c", 0, 0.4236, 0.25], ["S", "8f", 0, 0.2605, 0.6118]], "relaxed_in": "r²SCAN", "starting_structure": "a measured one from the Crystallography Open Database"}, "values": {"filled_shells": {"Rb 4p": {"electrons_per_atom": 6.0, "centre_eV": -10.63, "lower_mark_eV": -10.8, "upper_mark_eV": -10.5}, "Sm 5d": {"electrons_per_atom": 1.9, "centre_eV": null, "lower_mark_eV": null, "upper_mark_eV": -1.4}, "Cu 3d": {"electrons_per_atom": 9.7, "centre_eV": -1.7, "lower_mark_eV": -3.4, "upper_mark_eV": -0.5}, "S 3p": {"electrons_per_atom": 4.9, "centre_eV": -2.8, "lower_mark_eV": -4.2, "upper_mark_eV": -1.0}}, "shares_within_0.3_eV_of_the_valence_band_top_percent": {"S 3p": 47, "Cu 3d": 47, "Sm 5d": 3, "the rest": 3}, "shares_within_0.3_eV_of_the_conduction_band_bottom_percent": {"Sm 5d": 78, "S 3p": 12, "Cu 3d": 1, "the rest": 9}, "shares_of_the_highest_filled_state_percent": {"S 3p": 49, "Cu 3d": 47, "Sm 5d": 2, "the rest": 2}, "shares_of_the_lowest_empty_state_percent": {"Sm 5d": 77, "S 3p": 10, "Cu 3d": 3, "the rest": 10}}, "ground_state": {"method": "r²SCAN", "program": "our DFT code", "energy_above_hull_meV_per_atom": 0, "magnetic_order_without_4f_moments": "none"}, "notes_on_the_results": {"notes": ["Part of Sm 5d lies far down, among the s bands, which pull its lower mark down to −11.7 eV, and can pull its centre too, which comes out at −3.85 eV, so neither is given as a value.", "The highest energy at which Rb 4p holds most of the states is −10.52 eV, and the next band begins 5.40 eV above that."]}, "run_times": {"this_property": ["Our DFT code, r²SCAN single point with density of states (16 atoms, 147 k-points, 784-point k-mesh for the density of states): 51 s on 16 vCPUs (AMD EPYC)."]}}